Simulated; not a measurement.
{"material": "amorphous Si₂₀Te₅₀S₃₀", "nominal_atomic_percent": {"S": 30.0, "Si": 20.0, "Te": 50.0}, "how_its_cells_were_made": "A learned potential (a NEP) cooled 6 melts of about 100 atoms (starting temperature 1200 K) at 0.7 K/ps, under 0.3 GPa, and another, PET-MAD, annealed them. VASP, in r²SCAN+rVV10 without spin, then relaxed each glass's atoms and volume at 0 K. The melts were cooled under a load, which was chosen to bring six trial glasses near their measured densities. So fast a quench leaves more disorder than a real glass has, and the composition may really crystallise or unmix.", "cell": "Number 5 of 6. One cell's values scatter about the glass's.", "atoms_in_the_cell": {"S": 30, "Si": 20, "Te": 50}, "structure": {"method": "A learned potential's quench, last relaxed in r²SCAN+rVV10 by our DFT code.", "cubic_cell_side_angstrom": 14.982, "positions_angstrom": {"S": [[0.69, 12.8, 14.13], [6.62, 1.59, 3.59], [6.42, 1.96, 7.2], [13.51, 2.26, 8.8], [8.1, 7.15, 11.96], [3.42, 12.52, 11.97], [9.75, 1.3, 1.85], [10.69, 7.43, 9.6], [11.5, 10.87, 9.88], [14.58, 5.23, 2.76], [13.34, 5.27, 9.96], [1.02, 1.21, 14.06], [10.99, 9.83, 6.86], [1.13, 14.51, 10.87], [12.66, 7.07, 0.3], [0.48, 9.18, 14.29], [14.04, 4.94, 6.47], [9.29, 1.39, 5.45], [12.31, 2.89, 4.23], [11.89, 3.97, 0.86], [8.24, 9.49, 9.17], [1.06, 3.4, 11.18], [2.66, 6.9, 0.68], [14.26, 8.75, 2.54], [0.02, 11.17, 11.43], [4.72, 5.36, 13.66], [13.14, 2.51, 12.33], [14.57, 1.9, 2.05], [9.12, 4.16, 3.31], [0.29, 4.37, 14.47]], "Si": [[7.2, 0.9, 5.54], [8.69, 2.08, 3.54], [14.0, 3.33, 10.57], [0.98, 2.7, 0.61], [3.54, 7.17, 13.7], [0.15, 2.83, 13.0], [13.26, 6.86, 2.35], [8.55, 7.49, 9.91], [14.64, 11.02, 13.54], [1.3, 12.76, 12.07], [4.07, 5.29, 0.72], [9.91, 3.4, 1.46], [10.34, 9.39, 8.86], [3.31, 14.41, 10.94], [12.21, 4.72, 5.36], [12.0, 11.43, 7.86], [13.69, 8.93, 0.47], [12.91, 4.22, 8.15], [4.48, 1.01, 7.44], [13.29, 3.54, 2.46]], "Te": [[9.04, 1.34, 9.61], [5.17, 2.98, 10.43], [8.68, 12.12, 1.69], [4.65, 9.74, 6.63], [8.05, 2.56, 12.77], [2.49, 5.99, 7.18], [12.51, 11.68, 3.94], [14.1, 14.56, 6.63], [11.51, 6.81, 4.13], [0.97, 8.0, 5.86], [6.72, 14.68, 0.39], [7.23, 5.62, 8.92], [5.97, 5.63, 2.33], [3.23, 3.09, 1.69], [2.06, 7.37, 11.71], [4.2, 13.79, 0.8], [10.59, 4.39, 7.24], [8.7, 7.92, 0.51], [5.85, 6.31, 6.3], [14.55, 11.55, 7.79], [3.09, 2.77, 8.54], [12.35, 10.86, 14.59], [4.34, 7.21, 3.9], [8.22, 4.36, 14.82], [10.03, 12.86, 4.07], [8.08, 7.41, 5.23], [3.4, 0.41, 5.23], [2.65, 4.6, 4.77], [2.22, 10.53, 2.48], [4.84, 9.37, 13.62], [4.46, 6.97, 10.22], [9.95, 3.54, 11.02], [14.8, 8.76, 8.29], [4.69, 11.7, 2.67], [4.56, 13.86, 8.83], [8.37, 13.31, 8.13], [1.36, 2.2, 5.65], [6.85, 13.42, 5.76], [4.67, 9.63, 9.4], [7.1, 10.06, 5.49], [14.64, 13.51, 4.16], [6.19, 9.57, 0.98], [1.08, 11.0, 4.99], [4.26, 1.25, 12.38], [11.14, 13.75, 7.19], [10.56, 14.23, 10.59], [9.99, 9.67, 2.22], [10.0, 13.78, 13.25], [9.81, 8.59, 13.02], [7.38, 13.01, 13.2]]}}, "density": {"method": "The volume that VASP's r²SCAN+rVV10 gave after the learned potential's quench.", "known_error": "It was about 4% under the measured density in 32 chalcogenide glasses and films.", "g_per_cm3": 3.9}, "thermal_conductivity": {"method": "Calculated by the harmonic theory of Allen and Feldman, in r²SCAN+rVV10 without spin, by our plane-wave PAW DFT code. That relaxed the cell's atoms again at its volume, to 0.003 eV/Å, and found its force constants by perturbation theory, at 300 eV and Γ. They were interpolated to 4×4×4 wavevectors, with the long-ranged forces of the Born charges. A mode's diffusivity sums its couplings to the others by the heat flux, and we gave that sum's delta function a Gaussian's standard deviation of 0.45 meV, which is four spacings of the lower half of the modes. The modes have Bose–Einstein statistics, and the structure is frozen at every temperature. Anharmonicity, the long free paths of sound waves, any electrons' heat and a film's interfaces are left out.", "known_error": "It usually reads low, and it failed its check on changes. For about 35 chalcogenide glasses and films at room temperature, it gave a median of about 0.75 of the measured value, and 0.6 to 1.15 for eight in ten. Most bulk selenides read about 0.7, as did Ge₂Sb₂Te₅, the best-measured film, while one laboratory's films and two Te-rich glasses mostly read high. It followed the changes among bulk Ge–Ga–Se glasses, but among like tellurides it did worse than assuming none. Other temperatures are unchecked, and many such glasses soften or crystallise below 600 K.", "cautions": ["Some of these results are doubtful; see the notes after them."], "at_300_k_w_per_m_k": 0.127, "along_x_y_and_z_at_300_k_w_per_m_k": [0.107, 0.0975, 0.177], "by_temperature_w_per_m_k": {"100 K": 0.109, "150 K": 0.117, "200 K": 0.122, "250 K": 0.125, "300 K": 0.127, "400 K": 0.129, "500 K": 0.13, "600 K": 0.131}, "notes_on_the_results": {"cautions": ["In this cell, some interpolated modes away from Γ are imaginary, and are left out."]}}, "dielectric_response": {"method": "Perturbation theory in r²SCAN+rVV10 by our DFT code, on one shifted k-point, with the ions' part from the harmonic modes at Γ. One soft mode can dominate that part in a cell.", "known_error": "These weren't checked against measurements, and defect levels in a quenched cell's gap can inflate them. In 99 chalcogenide cells the electronic constant was a median 6% above that of a method in VASP, and the static one 9%. In this cell, the program warned that the k-points may be too few for this response.", "electronic_dielectric_constant": 8.14, "static_dielectric_constant": 13.0, "mean_born_charges_e": {"S": -1.47, "Si": 2.49, "Te": -0.12}}, "run_times": ["r²SCAN+rVV10 relaxation, perturbation theory with a field and Allen–Feldman sums in our DFT code (100 atoms): 936 s on 16 vCPUs (AMD EPYC)."]}